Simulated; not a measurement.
{"formula": "CaTi4O8", "space_group": "P-1", "property": "a calculation that gave no result", "of": {"calculation": "the phonons' Boltzmann equation", "settings": {"functional": "r2SCAN+U", "temperature": 300, "grain": 100}}, "method": {"name": "the phonons' Boltzmann equation, for the crystal as relaxed in r²SCAN+U (U = 1.4 eV on Ti)", "program": "dft"}, "notes": ["Those differ slightly, which adds to the error of any difference between the runs, and can by itself fail a check.", "The remaining notes are on the crystal's structure and ground state.", "r²SCAN+U can choose the wrong magnetic order, or give one to a crystal that really has none.", "A U can give moments to a compound with one d electron that really has none, as it does the metal SrVO₃, and VO₂, whose ions really pair.", "With a U, an order of the d orbitals can distort a crystal far more than it really does."], "structure": {"cell": {"a": 5.997, "b": 6.018, "c": 6.263, "alpha": 61.53, "beta": 77.96, "gamma": 60.61}, "sites": [["Ca", "1a", 0, 0, 0], ["Ti", "2i", 0.0105, 0.7138, 0.5636], ["Ti", "2i", 0.4983, 0.2478, 0.5059], ["O", "2i", 0.1543, 0.3153, 0.695], ["O", "2i", 0.1563, 0.8399, 0.6918], ["O", "2i", 0.303, 0.6902, 0.3324], ["O", "2i", 0.32, 0.1929, 0.3149]], "relaxed_in": "r²SCAN+U (U = 1.4 eV on Ti)", "starting_structure": "a calculated one from the Alexandria database"}, "ground_state": {"method": "r²SCAN+U", "program": "dft", "energy_above_hull_meV_per_atom": 76, "magnetic_order": "antiferromagnetic"}, "notes_on_the_results": {"notes": ["The conductivity isn't settled, since in 1 of the first 2 pairs of displaced supercells the electrons settled with other magnetic moments than the crystal's at rest.", "The remaining notes are on the crystal's structure and ground state.", "The crystal's relaxation began in space group C2/m with 13 atoms in the primitive cell, and didn't keep that symmetry.", "Against the structure on which the magnetic orders were first compared, the lowest one's relaxation shifts atoms by up to 0.07 Å."]}, "run_times": {"this_calculation": ["Drawing of randomly displaced supercells: 3 s on 4 vCPUs (AMD EPYC).", "r²SCAN+U single point (130 atoms, 6 k-points, spin-polarised): 27 min on 16 vCPUs (AMD EPYC).", "r²SCAN+U single point, 3 runs (spin-polarised): from 88 s (78 atoms, 2×2×2 k-mesh) to 7.5 min (130 atoms, 6 k-points) on 16 vCPUs (AMD EPYC), summing to 10 min.", "Together these used 10 vCPU-hours."]}}